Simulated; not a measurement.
{"formula": "C12H17NO4", "space_group": "P-1", "property": "electric field gradients and quadrupole couplings", "method": {"name": "r²SCAN+rVV10", "program": "dft", "known_error": "In our tests on 74 crystals, 83 quadrupole couplings of various elements lay typically 10% from the measured ones, and within 25% four times in five, though small ones can be far off."}, "notes": ["The gradients are for atoms at rest. Vzz is the tensor's principal value of largest size. A coupling is the size of eQVzz/h, for the isotope's tabulated quadrupole moment Q (Stone, IAEA, INDC(NDS)-0833, 2021). A site's number counts its element's sites in the structure's order.", "Our tests had no ²H, and no ¹⁴N in a molecule. Where water or a CH₃, NH₃ or NH₄ group turns, a measured coupling is an average, and can be far smaller.", "The remaining notes are on the crystal's structure and ground state.", "In a crystal of molecules, the gap in r²SCAN+rVV10 was typically 35 to 45% narrower than by G₀W₀ in our tests."], "caution": "Some of these results are doubtful; see the notes after them.", "structure": {"cell": {"a": 6.52, "b": 8.429, "c": 10.984, "alpha": 85.9, "beta": 77.54, "gamma": 77.86}, "sites": [["C", "2i", -0.0131, 0.2284, 0.3764], ["C", "2i", 0.0765, 0.8037, 0.1633], ["C", "2i", 0.0901, 0.7758, 0.0394], ["C", "2i", 0.0861, 0.2087, 0.6171], ["C", "2i", 0.0742, 0.2905, 0.9898], ["C", "2i", 0.0961, 0.2292, 0.7426], ["C", "2i", 0.2117, 0.2377, 0.3901], ["C", "2i", 0.2691, 0.8149, 0.9385], ["C", "2i", 0.2465, 0.3225, 0.9011], ["C", "2i", 0.2668, 0.2904, 0.774], ["C", "2i", 0.2769, 0.3887, 0.3207], ["C", "2i", 0.3716, 0.0844, 0.3399], ["H", "2i", -0.0112, 0.23, 0.276], ["H", "2i", 0.0456, 0.8413, 0.3998], ["H", "2i", 0.0533, 0.8865, 0.5839], ["H", "2i", 0.063, 0.3193, 0.0861], ["H", "2i", 0.2027, 0.8495, 0.1916], ["H", "2i", 0.1587, 0.4952, 0.3578], ["H", "2i", 0.2114, 0.9203, 0.8819], ["H", "2i", 0.2998, 0.6403, 0.5835], ["H", "2i", 0.3375, 0.7144, 0.8749], ["H", "2i", 0.275, 0.3792, 0.2216], ["H", "2i", 0.3385, 0.3024, 0.5398], ["H", "2i", 0.3965, 0.844, 0.9778], ["H", "2i", 0.3701, 0.3739, 0.9266], ["H", "2i", 0.3687, 0.0767, 0.2406], ["H", "2i", 0.4093, 0.8499, 0.3747], ["H", "2i", 0.4979, 0.486, 0.6798], ["H", "2i", 0.4666, 0.9042, 0.6535], ["O", "2i", 0.1614, 0.6383, 0.5644], ["O", "2i", 0.3109, 0.9492, 0.4102], ["O", "2i", 0.4313, 0.3148, 0.6895], ["O", "2i", 0.4834, 0.3992, 0.3357], ["N", "2i", 0.2198, 0.2515, 0.5209]], "relaxed_in": "r²SCAN+rVV10", "starting_structure": "a measured one from the Crystallography Open Database"}, "values": {"sites": {"C1": {"Vzz_1e21_V_per_m2": 3.27, "asymmetry": 0.44}, "C2": {"Vzz_1e21_V_per_m2": 2.89, "asymmetry": 0.33}, "C3": {"Vzz_1e21_V_per_m2": 2.2, "asymmetry": 0.36}, "C4": {"Vzz_1e21_V_per_m2": 4.64, "asymmetry": 0.57}, "C5": {"Vzz_1e21_V_per_m2": 3.38, "asymmetry": 0.19}, "C6": {"Vzz_1e21_V_per_m2": 1.25, "asymmetry": 0.75}, "C7": {"Vzz_1e21_V_per_m2": 3.18, "asymmetry": 0.09}, "C8": {"Vzz_1e21_V_per_m2": 0.76, "asymmetry": 0.16}, "C9": {"Vzz_1e21_V_per_m2": 2.05, "asymmetry": 0.37}, "C10": {"Vzz_1e21_V_per_m2": 3.04, "asymmetry": 0.95}, "C11": {"Vzz_1e21_V_per_m2": 3.43, "asymmetry": 0.45}, "C12": {"Vzz_1e21_V_per_m2": 3.1, "asymmetry": 0.37}, "H1": {"Vzz_1e21_V_per_m2": 2.65, "asymmetry": 0.06, "isotope": "2H", "quadrupole_coupling_size_MHz": 0.183, "highest_NQR_line_MHz": 0.14}, "H2": {"Vzz_1e21_V_per_m2": 2.52, "asymmetry": 0.08, "isotope": "2H", "quadrupole_coupling_size_MHz": 0.174, "highest_NQR_line_MHz": 0.134}, "H3": {"Vzz_1e21_V_per_m2": 2.61, "asymmetry": 0.04, "isotope": "2H", "quadrupole_coupling_size_MHz": 0.181, "highest_NQR_line_MHz": 0.137}, "H4": {"Vzz_1e21_V_per_m2": 2.87, "asymmetry": 0.06, "isotope": "2H", "quadrupole_coupling_size_MHz": 0.199, "highest_NQR_line_MHz": 0.152}, "H5": {"Vzz_1e21_V_per_m2": 2.82, "asymmetry": 0.08, "isotope": "2H", "quadrupole_coupling_size_MHz": 0.195, "highest_NQR_line_MHz": 0.15}, "H6": {"Vzz_1e21_V_per_m2": 2.67, "asymmetry": 0.06, "isotope": "2H", "quadrupole_coupling_size_MHz": 0.184, "highest_NQR_line_MHz": 0.141}, "H7": {"Vzz_1e21_V_per_m2": 2.75, "asymmetry": 0.03, "isotope": "2H", "quadrupole_coupling_size_MHz": 0.19, "highest_NQR_line_MHz": 0.144}, "H8": {"Vzz_1e21_V_per_m2": 3.67, "asymmetry": 0.14, "isotope": "2H", "quadrupole_coupling_size_MHz": 0.254, "highest_NQR_line_MHz": 0.199}, "H9": {"Vzz_1e21_V_per_m2": 2.72, "asymmetry": 0.04, "isotope": "2H", "quadrupole_coupling_size_MHz": 0.188, "highest_NQR_line_MHz": 0.143}, "H10": {"Vzz_1e21_V_per_m2": 2.62, "asymmetry": 0.07, "isotope": "2H", "quadrupole_coupling_size_MHz": 0.181, "highest_NQR_line_MHz": 0.139}, "H11": {"Vzz_1e21_V_per_m2": 3.03, "asymmetry": 0.12, "isotope": "2H", "quadrupole_coupling_size_MHz": 0.209, "highest_NQR_line_MHz": 0.163}, "H12": {"Vzz_1e21_V_per_m2": 2.8, "asymmetry": 0.04, "isotope": "2H", "quadrupole_coupling_size_MHz": 0.194, "highest_NQR_line_MHz": 0.147}, "H13": {"Vzz_1e21_V_per_m2": 2.89, "asymmetry": 0.07, "isotope": "2H", "quadrupole_coupling_size_MHz": 0.2, "highest_NQR_line_MHz": 0.153}, "H14": {"Vzz_1e21_V_per_m2": 2.59, "asymmetry": 0.06, "isotope": "2H", "quadrupole_coupling_size_MHz": 0.179, "highest_NQR_line_MHz": 0.137}, "H15": {"Vzz_1e21_V_per_m2": 3.04, "asymmetry": 0.17, "isotope": "2H", "quadrupole_coupling_size_MHz": 0.21, "highest_NQR_line_MHz": 0.167}, "H16": {"Vzz_1e21_V_per_m2": 2.64, "asymmetry": 0.19, "isotope": "2H", "quadrupole_coupling_size_MHz": 0.183, "highest_NQR_line_MHz": 0.146}, "H17": {"Vzz_1e21_V_per_m2": 2.62, "asymmetry": 0.05, "isotope": "2H", "quadrupole_coupling_size_MHz": 0.181, "highest_NQR_line_MHz": 0.138}, "O1": {"Vzz_1e21_V_per_m2": -17.1, "asymmetry": 0.92, "isotope": "17O", "quadrupole_coupling_size_MHz": 10.6, "highest_NQR_line_MHz": 2.84}, "O2": {"Vzz_1e21_V_per_m2": -16.2, "asymmetry": 0.99, "isotope": "17O", "quadrupole_coupling_size_MHz": 10.0, "highest_NQR_line_MHz": 2.65}, "O3": {"Vzz_1e21_V_per_m2": -12.9, "asymmetry": 0.97, "isotope": "17O", "quadrupole_coupling_size_MHz": 7.98, "highest_NQR_line_MHz": 2.12}, "O4": {"Vzz_1e21_V_per_m2": 15.7, "asymmetry": 0.97, "isotope": "17O", "quadrupole_coupling_size_MHz": 9.74, "highest_NQR_line_MHz": 2.59}, "N": {"Vzz_1e21_V_per_m2": -3.44, "asymmetry": 0.82, "Vzz_axis": "at 85° to the line to its nearest atom, an H", "isotope": "14N", "quadrupole_coupling_size_MHz": 1.7, "highest_NQR_line_MHz": 1.62}}}, "ground_state": {"method": "r²SCAN+rVV10", "program": "dft", "energy_above_hull_meV_per_atom": 175, "magnetic_order": "none"}, "notes_on_the_results": {"notes": ["By Löwdin's projections, N's p orbital along the axis of Vzz holds 1.44 electrons, and the two across it 1.26 each on average. These counts move charge from anions to cations, so they compare only between sites with like neighbours, and to about 0.03 electron. In our tests an imbalance of under 0.2 electron followed the gradient poorly.", "Where the asymmetry is near 1, Vzz's sign and axis say little.", "The remaining notes are on the crystal's structure and ground state.", "Its volume ends 6% smaller than in the measured structure from which it began. The calculation leaves out thermal and zero-point expansion."]}, "run_times": {"this_property": ["r²SCAN+rVV10 single point with electric field gradients (68 atoms, 72 k-points): 27 s on 16 vCPUs (Intel Xeon).", "r²SCAN+rVV10 single point (68 atoms, 72 k-points): 50 s on 16 vCPUs (Intel Xeon).", "Together these used 21 vCPU-minutes."]}}